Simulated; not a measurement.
{"formula": "MgSc2Se4", "space_group": "Fd-3m", "property": "point defect", "of": {"defect": "Sc vacancy"}, "method": {"name": "r²SCAN supercell at one k-point, searched from several starting structures in PBEsol, corrected for its size, and set against HSE06's band edges", "program": "VASP 6.6.1, with our DFT code for the band edges and the permittivity, and pydefect 0.10.1 for the correction"}, "notes": ["The remaining notes are on the crystal's structure and ground state.", "The gap in r²SCAN is typically 20 to 30% too narrow, by our tests."], "caution": "Some of these results are doubtful; see the notes after them.", "values": {"stable_charges": null, "transition_levels": null, "formation_energy_with_fermi_level_at_valence_band_top_eV": null, "formation_energy_with_fermi_level_in_mid_gap_eV": null}, "structure": {"origin_choice": 2, "cell": {"a": 11.176}, "sites": [["Mg", "8a", 0.125, 0.125, 0.125], ["Sc", "16d", 0.5, 0.5, 0.5], ["Se", "32e", 0.2575, 0.2575, 0.2575]], "relaxed_in": "r²SCAN", "starting_structure": "a calculated one from the Materials Project"}, "ground_state": {"method": "r²SCAN", "program": "our DFT code", "energy_above_hull_meV_per_atom": 0, "magnetic_order": "none"}, "notes_on_the_results": {"notes": ["Charges from +1 to −3 were calculated, in a supercell of 56 atoms whose images lie 11.2 Å apart. There, at one mean-value k-point, away from Γ, VASP relaxed 19 defect structures with PBEsol, and then, with r²SCAN, the best at each charge that the defect held. A relaxation stops, often at its first step in the second functional, once it is predicted to gain under 4 meV more in the first or 8 meV in the second, and that gain is counted. One that runs out of steps may have up to 50 meV left. The size correction (after Kumagai and Oba) uses a static permittivity of 14.6.", "The band edges are HSE06's, by our DFT code, 2.0 eV apart. Aligned by the mean electrostatic potential, HSE06's valence-band top lies 0.25 eV below r²SCAN's, and its conduction-band bottom 0.24 eV above r²SCAN's, whose gap is 1.54 eV with the supercell's settings. Unless it is said below, a deep level stays put while those edges move, so its depth changes by that edge's shift.", "The defect's levels aren't settled, since at a charge of +1 the whole cell rearranged. Started from the same rearrangement, the perfect supercell gains nothing that matters in PBEsol, so the rearrangement is the defect's own, and reaches too far for this cell.", "The study goes on without counting those runs of the defect, so none of the numbers below is settled. As the Fermi level rises through the gap, the defect's charge goes from 0 to −1, then −2, then −3. (0/−1) isn't settled: at a charge of 0, its hole might trap itself in so polar a crystal, and no distortion that would trap it was calculated. (−1/−2) isn't settled: it comes out 0.57 eV above the valence-band top and 1.46 eV below the conduction-band bottom, but would move towards the trapped hole's level by as much as that one is too deep. The crossing (−1/−3) doesn't depend on that, and lies 0.81 eV above the valence-band top. (−2/−3) lies 1.06 eV above the valence-band top and 0.97 eV below the conduction-band bottom: its hole traps itself on a single Se (one with 1 Mg and 2 Sc neighbours). That comes from the closed shell's own orbital, counted from the band edge, which avoids the self-interaction that spreads such a carrier. This level moves with that edge, so HSE06's shift is no part of its depth. It isn't known whether the defect can turn positive.", "At a charge of −3, its 6 nearest Se (at first 2.71 Å away) move about 0.1 Å outwards. At a charge of −1, its 6 nearest Se (at first 2.71 Å away) move by up to 0.2 Å outwards and 0.4 Å inwards, and two Se have formed a bond of 2.42 Å. At a charge of −2 the defect has the trapped hole. 61% of its orbital is on one Se. The Se's bond to Mg, of 2.49 Å, lengthens by 0.08 Å, and its 2 bonds to Sc, of 2.62 Å, lengthen by 0.14 Å.", "Formation energy, not settled: 2.42 eV with the Fermi level in mid-gap (3.83 eV or less at the valence-band top and −0.58 eV at the conduction-band bottom), under the conditions of growth that favour the defect most, with a chemical potential, counted from the element at 0 K, of −4.93 eV for Sc, in equilibrium with elemental Se and solid MgSe₂ from the Materials Project. Under the conditions that favour it least, it costs 3.21 eV more. Where the energy is below zero, the defect would form until it had moved the Fermi level.", "At a charge of −2 the defect can capture an electron from the conduction-band bottom, which frees 0.97 eV. Its luminescence isn't settled, since its levels aren't, so these numbers are only for information. The atoms then move, by 2.7 amu^½ Å in mass-weighted distance, and give 0.42 eV to phonons, so the emission peaks at 0.55 eV. Of that relaxation, 0.12 eV is the correction for the cell's size, mostly for the ions' polarisation beyond it. The motion and its forces are only those within the cell. By the forces that set off that motion, the phonons' mean energy is 28 meV, and so the Huang–Rhys factor is 15. That makes the band 0.25 eV wide at half its height in the cold, and 0.36 eV at 300 K. The two states' parabolas cross 0.18 eV up, which is the classical barrier to capture without light. Any error in HSE06's gap passes into these energies.", "At a charge of +1 and −1 at least one starting structure didn't settle, or rearranged the whole cell, and is left out. At a charge of −1 or above, the vacancy's holes can bond the anions around it in many ways. So further starting structures brought those anions together, or moved one towards the empty site. The most promising new structures, if any, were also relaxed in r²SCAN, and count where it finds them clearly lower. A still lower one isn't ruled out.", "These further numbers aren't settled. A state at a charge of 0 isn't counted, since this method can't put a further, loosely held hole on the same footing as the trapped first one. A state at a charge of +1 isn't counted, since the whole cell rearranged. If they are counted, then by r²SCAN's own states, at +1, 0, −1, −2 and −3, without the trapped one, the metastable (0/−1) lies 0.18 eV above the valence-band top, and (+1/−3) lies 0.87 eV above the valence-band top. A carrier in a wide orbital is counted from its band edge there, and moves with it from r²SCAN to HSE06. The energy of so spread a hole depends on the cell. At its one k-point, the perfect crystal's highest filled level lies 0.13 eV below the valence-band top.", "The remaining notes are on the crystal's structure and ground state.", "Learned potentials relaxed some other structures of this formula and put them higher, and DFT didn't calculate them, so one may still be lower."], "on_the_method": {"known_error": "This sort of defect wasn't checked systematically, but donors' levels deeper than 0.1 eV were 0.4 eV from measured ones on average, and anion vacancies' 0.6 eV; formation energies were 0.5 eV off for Schottky and Frenkel pairs, nearly all in halides, and a like calculation of neutral oxygen vacancies was 0.8 eV off."}}, "run_times": {"this_property": ["Our DFT code, r²SCAN single point (14 atoms, 3×3×3 k-mesh): 5 s on 4 vCPUs (AMD EPYC 9R45).", "Our DFT code, HSE06 single point (14 atoms, 3×3×3 k-mesh): 29 s on 16 vCPUs (AMD EPYC).", "Our DFT code, r²SCAN single point with band energies (14 atoms, 4×4×4 k-mesh, bands at 4 k-points): 10 s on 4 vCPUs (AMD EPYC).", "Our DFT code, r²SCAN DFPT Γ-point phonons, permittivity and Born charges with their ground state (14 atoms, 4×4×4 k-mesh, further k-points of its own for the field's response): 1.8 min on 4 vCPUs (AMD EPYC 9R45).", "pydefect, finite-size charge corrections, 26 runs: 2 to 5 s each on 4 vCPUs, summing to 65 s.", "Its runs, timed or not, include those on the perfect crystal, and any on an element, but not those behind its hull of competing phases."]}}